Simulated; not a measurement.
{"formula": "Ca4NF5", "space_group": "Immm", "property": "large polarons", "method": {"name": "r²SCAN, by Fröhlich's model and Feynman's solution of it, from the band masses, the Born charges and the vibrations at Γ", "program": "dft", "known_error": "In our tests on six simple semiconductors and halides, the electrons' coupling lay within 20% of the value that follows from measurements in five (listed by Devreese, arXiv:cond-mat/0004497) and was half of it in CuCl (whose measured phonon we took from memory), and holes, edges of d or f bands and compounds of Pb, Bi or Po weren't tested."}, "notes": ["Masses are in electron masses, at the polar phonons' energy from each band edge, and α is the Fröhlich coupling. The model leaves out short-range forces, which can trap a carrier whatever its α.", "Here k is in the reciprocal vectors of the cell that is given.", "The remaining notes are on the crystal's structure and ground state.", "The gap of a halide in r²SCAN is typically 25 to 35% too narrow, by our tests."], "values": {"electron_frohlich_coupling": 2.94, "electron_polaron_binding_meV": 176, "electron_polaron_mass_m_e": 1.0, "hole_frohlich_coupling": 7.39, "hole_polaron_binding_meV": null, "hole_polaron_mass_m_e": null, "mean_longitudinal_polar_phonon_meV": 58}, "structure": {"cell": {"a": 3.558, "b": 6.419, "c": 13.061}, "sites": [["Ca", "4g", 0, 0.254, 0], ["Ca", "4i", 0, 0, 0.3105], ["N", "2c", 0.5, 0.5, 0], ["F", "2b", 0, 0.5, 0.5], ["F", "8l", 0, 0.2644, 0.175]], "relaxed_in": "r²SCAN", "starting_structure": "a calculated one from the Alexandria database"}, "ground_state": {"method": "r²SCAN", "program": "dft", "energy_above_hull_meV_per_atom": 39, "magnetic_order": "none"}, "notes_on_the_results": {"notes": ["ε∞ is 2.78 and ε₀ is 9.56, and 1/ε∞ − 1/ε₀, as a mean over directions, is 0.254. The longitudinal polar modes that screen most lie between 41 and 69 meV.", "Electrons, at Γ: the conductivity mass is 0.56, and α uses ⟨√m⟩² = 0.56. Summed over the polar modes, α is 2.94, and with a mean phonon of 58 meV the length √(ħ/2mω) is 10.9 Å. The polaron is bound by 176 meV, and its mass is 1.0.", "Holes, at Γ: the conductivity mass is 2.3, and α uses ⟨√m⟩² = 3.4. Summed over the polar modes, α is 7.39, and with a mean phonon of 57 meV the length √(ħ/2mω) is 4.5 Å. The polaron is bound by 493 meV, and its mass is 120. With the band's anisotropy, the coupling adds to the polaron's mass, to first order, as α = 11.57 would in a round band. By direction and band, the masses run from about 0.72 to 31 or more, so one mass stands for them only roughly. The polaron's binding and mass count as no value, since so strongly coupled a carrier may well trap itself and hop, which a large polaron's model doesn't describe. Many carriers would lie further from the edge than the band was followed, so the conductivity mass and the polaron's mass are rough. Another valley at a point near k = (0.51, 0, 0.02), 0.05 eV further from the gap, is left out.", "Each band within 0.12 eV of an edge is calculated out to 0.4 Å⁻¹ from it, and interpolated smoothly between the calculated directions. The conductivity mass is from the carriers' mean squared speed in those bands, by Boltzmann's weights. Their kT is set to two fifths of the phonons' energy, so that a parabolic band's current would be carried at that energy.", "For the coupling and the range of masses, a band is taken as a parabola in each direction, which understates α and the polaron's mass where it flattens further out. Where it doesn't reach the phonons' energy, the parabola is fitted where it comes nearest to that, and is rough. In the coupling, a split-off band counts by its Boltzmann factor at 300 K, or is left out if it's over 0.04 eV away and flat in some direction. A polaron's mass is the conductivity mass times the factor that Feynman's whole solution gives for the ellipsoid that best fits its band."]}, "run_times": {"this_property": ["r²SCAN DFPT Γ-point phonons, permittivity and Born charges with their ground state (10 atoms, 120 k-points, further k-points of its own for the field's response): 12 s on 16 vCPUs (AMD EPYC).", "r²SCAN single point with band energies, 4 runs (10 atoms, 60 k-points): from 8 s (bands at 16 k-points) to 10 s (bands at 56 k-points) on 4 vCPUs (Intel Xeon), summing to 36 s.", "Together these used 5.6 vCPU-minutes."]}}